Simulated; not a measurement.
{"formula": "Ni4Pt5", "space_group": "I4/mmm", "property": "magnetic ground state among collinear orders", "method": {"name": "r²SCAN", "program": "dft", "known_error": "On metals of V to Ni other than oxides and halides in our tests, it told rightly whether a magnet has a net moment or is an antiferromagnet in 82 of 96, made strong magnets' net moments 14% too large on average, and gave moments to 13 of 22 that have no magnetic order. Its competing phases and elements may have used one too. Put on one zero, their energies agreed within 0.13 meV per atom in nine of ten, but about one magnetic run in fifty ended in another state."}, "notes": ["The moments are spins alone, and a site's is that within a sphere whose radius is about 0.4 of its atom's shortest bond.", "A label such as Pt1 counts that element's sites, in the structure's order.", "The values with spin–orbit coupling rest on a further run, with no atom moved and the spins started along c. All the others leave it out.", "Moments that are too large can reverse the polarisation's sign, as they do in iron.", "In our tests r²SCAN made most magnetic metals' net moments too large, a few by over half. A weak moment can be several times too large, and even a large one may not be real."], "caution": "Some of these results are doubtful; see the notes after them.", "structure": {"cell": {"a": 8.08, "c": 3.707}, "sites": [["Ni", "8h", 0.3325, 0.3325, 0], ["Pt", "2a", 0, 0, 0], ["Pt", "8i", 0.3255, 0, 0]], "relaxed_in": "r²SCAN", "starting_structure": "a calculated one from the Alexandria database"}, "values": {"magnetic_order": "ferromagnetic", "kind_of_order_is_decided_in_this_method": true, "net_moment_μB_per_formula_unit": 5.52, "magnetisation_T": 0.53, "site_moments_μB": {"Ni": 0.99, "Pt1": 0.43, "Pt2": 0.37}, "spin_polarisation_at_fermi_level_percent": -72, "with_spin_orbit": {"sizes_of_spin_moments_μB": {"Ni": 0.97, "Pt": 0.36}, "net_spin_moment_μB_per_formula_unit": 5.38}, "without_it_on_the_same_k_points": {"sizes_of_spin_moments_μB": {"Ni": 1.02, "Pt": 0.39}, "net_spin_moment_μB_per_formula_unit": 5.7}, "list_of_orders": [{"order": "parallel spins", "energy_meV_per_magnetic_atom": 0}, {"order": "spins opposed in all of the Ni–Ni pairs at 2.64 Å and none at 2.71 Å (0.3 μB on only 1/5 of the Pt)", "energy_meV_per_magnetic_atom": 60}, {"order": "spins opposed in half of the Ni–Ni pairs at 2.64 Å and none at 2.71 Å (0.1 μB on Pt)", "energy_meV_per_magnetic_atom": 74}, {"order": "spins opposed in all of the Ni–Ni pairs at 2.64 Å and all at 2.71 Å (no moment on Pt)", "energy_meV_per_magnetic_atom": 75}]}, "ground_state": {"method": "r²SCAN", "program": "dft", "energy_above_hull_meV_per_atom": 41}, "notes_on_the_results": {"notes": ["By their coarse meshes of k-points, the list's energies can be several meV off.", "The polarisation is averaged over about 0.1 eV, and is negative since it favours the minority spin.", "This is the lowest state found from 12 collinear starts. The list's distances and energies, per Ni, are from rougher runs with fewer k-points, on the structure relaxed from parallel spins. With the two compared states relaxed and with the full k-points, the best other state lies 58 meV per Ni higher. The list leaves out further states, from +105 up."]}}